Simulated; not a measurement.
{"formula": "GeS2", "space_group": "I4_1/acd", "property": "Seebeck coefficient against doping and temperature", "of": {"carriers": "electrons"}, "method": {"name": "Boltzmann equation at a constant relaxation time, on HSE06's bands without spin–orbit coupling, as our own script fitted them to its levels and r²SCAN's", "program": "The DFT code and BoltzTraP2 26.3.1", "known_error": "In our only tests with gaps over 1 eV in r²SCAN, on three oxides and TiCoSb, whose gaps reach 2.2 eV, it fell short of all 14 measured coefficients, typically by a third. Those tests were with spin–orbit coupling."}, "notes": ["BoltzTraP2 interpolated the bands from 55 k-points that symmetry leaves distinct, and misses further points near the edges by about 5 meV.", "Each mass is that of one parabolic band with as many electrons and the same conductivity or Seebeck coefficient.", "The values without an axis are for grains of all orientations side by side.", "While one sign of carrier conducts, the coefficient depends on how the relaxation time changes with energy, and not on its length. The second set of values has scattering in proportion to the density of states, which in doped crystals missed measurements by more, nearly always falling short, and sometimes had the wrong sign.", "Doping only moves the Fermi level in the static crystal's bands, which is crude at 10²¹ per cm³. Phonon drag and polarons are left out, and whether the crystal can be so doped or so heated isn't calculated.", "The remaining notes are on the crystal's structure and ground state.", "The gap in r²SCAN+rVV10 is typically 20 to 30% too narrow, by our tests."], "caution": "Some of these results are doubtful; see the notes after them.", "structure": {"origin_choice": 2, "cell": {"a": 11.046, "c": 18.837}, "sites": [["Ge", "32g", 0.0943, 0.1247, 0.3109], ["S", "16d", 0, 0.25, 0.0137], ["S", "16e", 0.2125, 0, 0.25], ["S", "32g", 0.0307, 0.0136, 0.8759]], "relaxed_in": "r²SCAN+rVV10", "starting_structure": "a calculated one from the Materials Project"}, "values": {"net_doping_per_cm3": [1e+18, 1e+19, 1e+20, 1e+21], "seebeck_coefficient_microvolt_per_K": {"300 K": [-482, -288, -124, -63], "600 K": [-611, -415, -234, -100], "900 K": [-687, -490, -298, -130]}, "seebeck_coefficient_with_scattering_by_density_of_states_microvolt_per_K": {"300 K": [-421, -229, -67, -4], "600 K": [-519, -322, -135, -13], "900 K": [-586, -389, -196, -41]}, "seebeck_coefficient_by_axis_microvolt_per_K": {"a": {"300 K": [-486, -291, -122, -54], "600 K": [-602, -405, -221, -85], "900 K": [-671, -473, -281, -112]}, "c": {"300 K": [-470, -277, -136, -82], "600 K": [-642, -447, -272, -130], "900 K": [-728, -530, -338, -162]}}, "conductivity_over_relaxation_time_1e18_per_ohm_m_s": {"300 K": [0.039, 0.38, 3.3, 24], "600 K": [0.03, 0.3, 2.8, 20], "900 K": [0.023, 0.23, 2.2, 17]}, "conductivity_over_relaxation_time_by_axis_1e18_per_ohm_m_s": {"a": {"300 K": [0.045, 0.45, 4.0, 24], "600 K": [0.034, 0.34, 3.1, 20], "900 K": [0.024, 0.24, 2.3, 16]}, "c": {"300 K": [0.027, 0.26, 2.0, 23], "600 K": [0.022, 0.22, 2.1, 20], "900 K": [0.02, 0.2, 1.9, 18]}}, "fermi_level_above_the_conduction_band_bottom_eV": {"300 K": [-0.08, -0.02, 0.07, 0.23], "600 K": [-0.23, -0.11, 0.02, 0.2], "900 K": [-0.42, -0.24, -0.06, 0.17]}, "conductivity_mass_in_electron_masses": {"300 K": [0.72, 0.74, 0.85, 1.2], "600 K": [0.94, 0.95, 1.0, 1.4], "900 K": [1.2, 1.2, 1.3, 1.7]}, "seebeck_mass_in_electron_masses": {"300 K": [0.92, 0.92, 1.0, 2.2], "600 K": [1.2, 1.3, 1.4, 1.8], "900 K": [1.5, 1.5, 1.5, 1.7]}, "highest_power_factor_over_relaxation_time_1e10_W_per_m_K2_s": {"300 K": 11, "600 K": 22, "900 K": 30}, "doping_at_that_power_factor_per_cm3": {"300 K": 7e+20, "600 K": 6e+20, "900 K": 6e+20}, "seebeck_coefficient_at_that_power_factor_microvolt_per_K": {"300 K": -78, "600 K": -133, "900 K": -164}, "with_a_coefficient_of_at_least_100_microvolt_per_K": {"highest_power_factor_over_relaxation_time_1e10_W_per_m_K2_s": {"300 K": 6.1}, "doping_at_that_power_factor_per_cm3": {"300 K": 2e+20}, "seebeck_coefficient_at_that_power_factor_microvolt_per_K": {"300 K": -100}}, "gap_of_these_bands_eV": 3.36}, "ground_state": {"method": "r²SCAN+rVV10", "program": "dft", "energy_above_hull_meV_per_atom": 0, "magnetic_order": "none"}, "notes_on_the_results": {"notes": ["The bands are r²SCAN's, corrected by a fit to HSE06's own levels at 33 k-points. Near the edges the fit misses a point that is left out of it by about 8 meV, on average.", "The bands have a gap of 3.36 eV, against a gap of 2.57 eV in r²SCAN.", "Within 0.3 eV of their bottom, the conduction bands have minima at a point near k = (0, 0, 0.33) (2 valleys), at Γ (one valley, shared by 2 bands, 0.15 eV higher), at a point near k = (0, 0, 0.42) (2 valleys, 0.17 eV higher) and at Γ (one valley, 0.20 eV higher). Here k is in the reciprocal axes of the conventional cell. Near the valence band's top the fit misses one of HSE06's own levels by 35 meV. Valleys with a barrier of under 15 meV between them count as one.", "These bands leave out spin–orbit coupling, which in so large a cell could need more than the 108 GiB of memory that we gave a run. It would change the coefficient wherever it splits or moves a band's edge. In the DFT code's r²SCAN, the bands have a gap of 2.57 eV with it, and a gap of 2.57 eV without.", "The highest power factor is sought among the dopings of 10¹⁷ to 10²¹ per cm³ that give the coefficient the carriers' own sign, and leave the Fermi level within 0.5 eV of the gap. At 300 K its coefficient is under 100 μV/K in size, so the carriers' own conduction of heat would leave a poor thermoelectric."]}, "run_times": {"this_property": ["r²SCAN single point (48 atoms, 2×2×2 k-mesh): 22 s on 4 vCPUs (AMD EPYC).", "r²SCAN single point (48 atoms, 32 k-points): 20 s on 16 vCPUs (AMD EPYC).", "r²SCAN single point with band energies, 3 runs (48 atoms, 2×2×2 k-mesh): from 20 s (bands at 6 k-points) to 40 s (bands at 31 k-points) on 16 vCPUs (AMD EPYC), summing to 84 s.", "r²SCAN single point with band energies, 4 runs (48 atoms, 2×2×2 k-mesh): from 18 s (bands at 3 k-points) to 59 s (bands at 44 k-points) on 16 vCPUs, summing to 2.1 min.", "Gaussian-process model of a hybrid's correction to the bands, 3 runs: 1 to 2 s each on 4 vCPUs (Intel Xeon), summing to 4 s.", "HSE06 single point with band energies, 5 runs (48 atoms, 9 k-points, bands at 6 k-points, light settings): 34 to 75 s each on 32 vCPUs (Intel Xeon), summing to 3.9 min.", "BoltzTraP2, band interpolation and Boltzmann transport (48 atoms, 43 bands, 55 irreducible k-points): 4 s on 4 vCPUs (Intel Xeon).", "BoltzTraP2, band interpolation and search for valleys (48 atoms, 43 bands, 55 irreducible k-points): 2 s on 4 vCPUs (Intel Xeon).", "Together these used 3.1 vCPU-hours."]}}